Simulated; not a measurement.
{"formula": "Cr2Mn21C6", "space_group": "P1", "property": "plasma frequency and Fermi velocity", "method": {"name": "r²SCAN", "program": "The DFT code and BoltzTraP2 26.3.1", "known_error": "In our tests on 28 metals, its plasma frequencies missed the measured ones by 13% in the median and were mostly too high, most of all in the magnets Fe and FeSn, at 1.7 and 2.6 times the measured."}, "notes": ["BoltzTraP2 interpolated the bands from 868 irreducible k-points. The sums over the Fermi surface are at 300 K, without spin–orbit coupling. The plasma frequency is Drude's, unscreened. All electrons are taken to have one mean free path λ, which isn't calculated. Correlations that make electrons heavier are left out.", "These are the figures of the magnetic order that is given, and can change much with that order.", "The remaining notes are on the crystal's structure and ground state.", "r²SCAN puts the magnetic metals Cr, Fe and Co too low in energy beside many of their compounds, so one that has been made can seem unstable, most of all where that element is among its competing phases.", "A non-collinear magnetic order, of which none was calculated, may be lower.", "r²SCAN can give a metal moments that are too large, or that the real one lacks, and can choose the wrong order.", "r²SCAN's large moments on Mn made several metals' volumes over 5% too large in our tests."], "caution": "The crystal's structure or ground state is in some doubt; see the notes after the results.", "values": {"plasma_frequency_eV": 0.71, "rms_fermi_velocity_1e5_m_per_s": 0.72, "resistivity_times_mean_free_path_1e-16_ohm_m2": 77.1, "lowest_plasma_frequency_eV": 0.63, "highest_plasma_frequency_eV": 0.82, "resistivity_times_mean_free_path_along_best_axis_1e-16_ohm_m2": 61.8, "resistivity_times_mean_free_path_along_worst_axis_1e-16_ohm_m2": 89.6, "spin_polarisation_of_current_percent": -27}, "structure": {"cell": {"a": 7.511, "b": 7.534, "c": 7.598, "alpha": 60.44, "beta": 60.67, "gamma": 60.24}, "sites": [["Cr", "1a", 0, 0, 0], ["Cr", "1a", 0.4974, 0.504, 0.4845], ["Mn", "1a", 0.1019, 0.6344, 0.6253], ["Mn", "1a", 0.2383, 0.2558, 0.5799], ["Mn", "1a", 0.2419, 0.5941, 0.2366], ["Mn", "1a", 0.2419, 0.921, 0.5795], ["Mn", "1a", 0.2503, 0.2541, 0.2338], ["Mn", "1a", 0.2501, 0.5883, 0.8959], ["Mn", "1a", 0.2575, 0.9028, 0.2416], ["Mn", "1a", 0.2661, 0.2484, 0.8972], ["Mn", "1a", 0.3975, 0.8692, 0.8521], ["Mn", "1a", 0.5843, 0.2621, 0.8985], ["Mn", "1a", 0.584, 0.9166, 0.2485], ["Mn", "1a", 0.5887, 0.2605, 0.237], ["Mn", "1a", 0.6267, 0.6344, 0.6215], ["Mn", "1a", 0.6334, 0.1068, 0.6192], ["Mn", "1a", 0.6337, 0.6389, 0.0828], ["Mn", "1a", 0.8658, 0.8661, 0.3952], ["Mn", "1a", 0.8672, 0.3967, 0.8585], ["Mn", "1a", 0.871, 0.8727, 0.8568], ["Mn", "1a", 0.9076, 0.2478, 0.5811], ["Mn", "1a", 0.9076, 0.5938, 0.2325], ["Mn", "1a", 0.9148, 0.2456, 0.2417], ["C", "1a", 0.5228, 0.5326, 0.9629], ["C", "1a", 0.529, 0.9763, 0.5171], ["C", "1a", 0.5338, 0.9736, 0.9559], ["C", "1a", 0.9636, 0.5353, 0.52], ["C", "1a", 0.973, 0.5297, 0.9595], ["C", "1a", 0.9754, 0.9689, 0.5162]], "relaxed_in": "r²SCAN", "starting_structure": "a calculated one from the Alexandria database"}, "ground_state": {"method": "r²SCAN", "program": "dft", "energy_above_hull_meV_per_atom": 90, "magnetic_order": "ferrimagnetic", "kind_of_order_is_decided_in_this_method": false}, "notes_on_the_results": {"notes": ["The plasma frequency is 0.82 eV at 19° from the normal to the ab plane, 0.66 at 16° from the normal to the ac plane and 0.63 at 13° from [111], with a root mean square of 0.71.", "The resistivity times λ is 61.8 × 10⁻¹⁶ Ω m² at 19° from the normal to the ab plane, 86.4 at 6° from the normal to the ac plane and 89.6 at 13° from a, with a harmonic mean of 77.1.", "The mean plasma frequency is 0.43 eV for the majority spin and 0.56 eV for the minority spin, which add in squares. In these sums the two spins have 0.15 and 0.24 states per eV and atom, with root-mean-square velocities of 0.71 and 0.73 × 10⁵ m/s. With one relaxation time, the current's spin polarisation is 27%, in favour of the minority spin.", "The remaining notes are on the crystal's structure and ground state.", "The crystal's relaxation began in space group Fm-3m with 29 atoms in the primitive cell, and didn't keep that symmetry.", "The magnetic order is undecided, since the lowest states are too close to rank with confidence."]}, "run_times": {"this_property": ["r²SCAN single point with band energies, 11 runs (29 atoms, 7×7×7 k-mesh, spin-polarised): from 3.0 min (bands at 112 k-points) to 11 min (bands at 217 k-points) on 16 vCPUs, summing to 78 min.", "BoltzTraP2, band interpolation and Boltzmann transport, 3 runs (29 atoms, 21 bands): from 6 s (112 irreducible k-points) to 11 s (868 irreducible k-points) on 4 vCPUs (Intel Xeon), summing to 23 s.", "Together these used 21 vCPU-hours."]}}